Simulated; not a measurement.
{"material": "amorphous Mo₄₉Si₂₉Al₂₂", "nominal_atomic_percent": {"Al": 22.0, "Mo": 49.0, "Si": 29.0}, "how_its_cells_were_made": "The learned potential PET-MAD-S 1.6 cooled 6 melts of about 100 atoms (starting temperature 2200 to 2500 K) at 24 to 28 K/ps, with its pressure corrected to DFT's, to 45% of their starting temperature, and then to 300 K in a few ps. VASP, in r²SCAN at one k-point, without spin, then relaxed each glass's atoms and volume at 0 K. So fast a quench leaves more disorder than a real glass has, and the composition may really crystallise or unmix.", "cell": "Number 4 of 6. One cell's values scatter about the glass's.", "atoms_in_the_cell": {"Al": 22, "Mo": 49, "Si": 29}, "structure": {"method": "A learned potential's quench, relaxed in r²SCAN by VASP.", "cubic_cell_side_angstrom": 11.426, "positions_angstrom": {"Al": [[1.76, 1.47, 6.18], [7.41, 7.0, 3.2], [8.24, 11.41, 8.01], [7.25, 1.88, 9.81], [5.8, 0.04, 3.35], [3.61, 2.56, 7.74], [8.02, 2.51, 1.03], [9.3, 3.31, 3.4], [10.68, 4.7, 1.2], [8.54, 0.71, 3.1], [7.96, 9.91, 1.66], [10.57, 1.91, 1.45], [0.32, 6.93, 8.56], [4.21, 1.59, 2.03], [4.83, 0.84, 10.1], [2.58, 2.47, 3.84], [3.04, 2.8, 10.26], [11.22, 8.1, 6.04], [9.0, 0.42, 11.19], [4.32, 6.4, 8.56], [11.42, 0.04, 8.16], [2.44, 6.7, 6.73]], "Mo": [[0.8, 4.9, 10.52], [9.22, 6.77, 7.76], [8.93, 7.42, 5.29], [7.21, 4.77, 4.58], [4.04, 7.74, 0.51], [2.85, 8.0, 3.0], [4.56, 1.45, 5.45], [0.12, 0.19, 10.83], [0.56, 3.96, 3.5], [5.36, 3.3, 0.47], [9.92, 10.09, 3.96], [7.22, 0.24, 5.56], [5.01, 9.63, 4.9], [1.43, 9.23, 0.82], [1.47, 9.29, 7.69], [5.26, 4.0, 9.44], [2.36, 7.49, 10.1], [11.14, 8.14, 2.67], [5.09, 5.74, 2.37], [6.8, 6.27, 9.02], [0.12, 5.36, 6.27], [7.88, 4.97, 1.56], [5.41, 8.48, 9.52], [2.29, 8.86, 5.34], [5.15, 4.49, 6.85], [2.5, 0.51, 8.82], [7.74, 4.03, 7.88], [10.02, 5.83, 3.53], [9.82, 9.04, 11.38], [7.08, 8.9, 7.23], [5.53, 11.07, 7.77], [6.39, 0.62, 0.88], [2.68, 4.19, 5.77], [6.68, 2.61, 3.33], [7.14, 10.44, 10.13], [2.32, 4.86, 8.55], [9.94, 9.2, 8.39], [9.83, 3.12, 10.55], [4.56, 6.62, 4.83], [0.72, 2.61, 8.38], [1.59, 0.95, 1.77], [2.9, 11.34, 4.22], [9.34, 6.04, 10.39], [0.07, 1.25, 3.86], [10.03, 0.91, 6.19], [2.6, 3.6, 1.32], [7.04, 7.71, 0.51], [1.77, 6.24, 1.43], [3.7, 10.4, 1.9]], "Si": [[6.2, 2.08, 7.34], [11.21, 3.04, 5.75], [5.73, 5.8, 11.29], [1.01, 6.55, 4.2], [7.56, 4.31, 10.58], [4.43, 8.53, 7.05], [2.59, 11.22, 11.17], [3.39, 9.72, 9.2], [5.54, 9.74, 0.41], [10.49, 4.62, 8.5], [1.1, 10.16, 3.17], [2.89, 5.14, 3.45], [9.08, 9.93, 6.2], [8.07, 2.56, 5.77], [0.52, 9.32, 9.94], [0.82, 2.52, 11.19], [0.06, 7.19, 11.32], [3.34, 10.84, 6.68], [5.38, 8.38, 2.69], [8.11, 8.22, 9.66], [3.39, 5.26, 10.98], [9.21, 4.91, 5.97], [9.26, 7.05, 1.39], [7.44, 9.29, 4.5], [0.43, 10.66, 5.56], [10.67, 10.69, 1.65], [6.76, 6.48, 6.47], [9.53, 2.28, 8.2], [4.82, 3.89, 4.4]]}}, "density": {"method": "The volume that VASP's r²SCAN gave after the learned potential's quench.", "known_error": "Against 31 measured amorphous metals it was 3% high on average, and its root-mean-square error in a change was 9%.", "g_per_cm3": 6.8}, "resistivity": {"method": "Calculated by the Kubo–Greenwood formula, in r²SCAN without spin, by our plane-wave PAW DFT code, at 500 eV on a shifted 3×3×3 mesh. The formula's delta function is broadened to a half-width of 0.1 eV at 1/e of its height. The conductivity is averaged over the axes. The structure is VASP's relaxed one, with no thermal motion, so the temperature enters only by the Fermi function. Spin–orbit coupling, localisation beyond the cell, and a real sample's impurities, voids and surfaces are left out.", "known_error": "It narrowly missed our bar on 93 measured amorphous metals with under 40% of Mn, Fe and Co. It was about 10% low on average, and the root-mean-square error of the logarithm was 26% (32% among films), against 53% for one constant. By a split made afterwards, the 71 that are based on transition metals give 21% against 28%, with 83% of clearly different pairs in the right order, where our bar is 85%. All ten that measure over 300 µΩ cm came out at 0.4 to 0.7 of that. Only one of the 93 held nitrogen, and none was a boride or phosphide of an early transition metal.", "at_300_k_microohm_cm": 192.0, "at_other_broadenings_microohm_cm": {"0.05 eV": 199.0, "0.2 eV": 195.0, "0.4 eV": 194.0}, "notes_on_the_results": {"cautions": ["Among the checked alloys that were calculated at 100 to 200 µΩ cm, one constant did as well as this method (22%), so a small difference from another such alloy may not be real."]}}, "density_of_states": {"method": "Our sums over the same levels, in r²SCAN without spin, by our plane-wave PAW DFT code, each broadened by exp(−x²/s²) with s = 0.15 eV, and counting both spins.", "known_error": "It wasn't checked against measurements. A measured Sommerfeld coefficient is larger than the bare one, by the electrons' coupling to vibrations and spins.", "at_the_fermi_level_per_ev_and_atom": 0.53}, "run_times": ["r²SCAN ground state and Kubo–Greenwood sums in our DFT code (100 atoms): 128 s on 16 vCPUs (AMD EPYC)."]}